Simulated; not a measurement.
{"formula": "LiPaBr6", "space_group": "C2/m", "property": "effective masses", "method": {"name": "r²SCAN+rVV10 without spin–orbit coupling or phonons, as the bare bands' conductivity masses, averaged over each edge's carriers at 300 K", "program": "The DFT code and BoltzTraP2 26.3.1"}, "notes": ["A carrier's mass is the harmonic mean over directions.", "The distance to the next band is the least at one k-point, among the states within 0.1 eV of the edge.", "A density-of-states mass gives the effective density of states at 300 K, and can lie under the conductivity mass where a band isn't parabolic.", "Values are capped at 50 mₑ. A heavier mass is only rough, and the interpolation's noise can make it far too light.", "In reality an actinide's 5f bands are much changed by spin–orbit coupling and by correlation, which are left out, so the figures for any edge that is made of them are only a rough guide.", "Coordinates of k are in the reciprocal axes of the conventional cell.", "The remaining notes are on the crystal's structure and ground state.", "Few compounds of Pa have been made, so a missing competing phase is likelier than usual.", "Where empty 5f levels set the gap, that in r²SCAN+rVV10 can be far narrower than a hybrid functional's, and we haven't tested it against measurement.", "With spin–orbit coupling a gap in r²SCAN+rVV10 is usually too narrow, so it needn't be nearer the real one than the gap without."], "caution": "Some of these results are doubtful; see the notes after them.", "structure": {"cell": {"a": 6.762, "b": 11.655, "c": 6.746, "beta": 109.85}, "sites": [["Li", "2a", 0, 0, 0], ["Pa", "2d", 0, 0.5, 0.5], ["Br", "4i", 0.2551, 0, 0.7418], ["Br", "8j", 0.2495, 0.1619, 0.2464]], "relaxed_in": "r²SCAN+rVV10", "starting_structure": "a calculated one from the Alexandria database"}, "values": {"electron_mass_mₑ": "over 50", "electron_masses_by_direction_mₑ": {"along b": "over 50", "at 10° from a": "over 50", "at 10° from the normal to the ab plane": "over 50"}, "electron_mass_within_layers_mₑ": "over 50", "electron_density_of_states_mass_mₑ": 36, "effective_density_of_conduction_states_at_300_K_per_cm3": 5.4e+21, "conduction_bottom_at": "zone-boundary point k = (0, 1, 0.5)", "distance_to_the_next_conduction_band_eV": 0.14, "hole_mass_mₑ": 2.4, "hole_masses_by_direction_mₑ": {"along [10−1]": 1.3, "along [101]": 3.6, "along b": 5.0}, "hole_mass_within_layers_mₑ": 1.9, "hole_density_of_states_mass_mₑ": 3.8, "effective_density_of_valence_states_at_300_K_per_cm3": 1.9e+20, "valence_top_at": "near k = (0.6, 0, −0.59)", "distance_to_the_next_valence_band_eV": 0.09}, "ground_state": {"method": "r²SCAN+rVV10", "program": "dft", "energy_above_hull_meV_per_atom": 0, "magnetic_order": "none"}, "notes_on_the_results": {"notes": ["The conduction band comes within 0.02 eV of its bottom at a point near k = (0.6, 0, −0.59) too.", "Electrons, whose edge lies at the zone-boundary point k = (0, 1, 0.5): 390 mₑ along b, 420 at 10° from a and 1200 at 10° from the normal to the ab plane, with a harmonic mean of 520. Within the layers the mass runs from 420 mₑ at 10° from a to 1200 at 10° from the normal to the ab plane, with a harmonic mean of 620. Their band comes within 0.02 eV of that edge at a point near k = (0.6, 0, −0.59), where the gap counts as direct. Their density-of-states mass, with all bands and valleys, is 36.0 mₑ. At the edge's own wavevector, the next band lies 0.25 eV higher. Among the states within 0.1 eV of the edge, that vertical distance falls to about 0.14 eV.", "With spin–orbit coupling the conduction bottom is at Γ, so the electrons' masses may differ from these."], "on_the_method": {"known_error": "We have no test on bands as narrow as its electrons', whose masses depend strongly on the functional, and whose real carriers often hop as small polarons."}}, "run_times": {"this_property": ["r²SCAN+rVV10 single point with band energies, 2 runs (8 atoms, 32 k-points): 9 s (bands at 1 k-point) and 14 s (bands at 68 k-points) on 4 vCPUs (Intel Xeon).", "r²SCAN+rVV10 single point with band energies, 4 runs (8 atoms, 32 k-points): from 8 s to 14 s (both of those: bands at 320 k-points) on 16 vCPUs (Intel Xeon), summing to 46 s.", "BoltzTraP2, band interpolation and Boltzmann transport (8 atoms, 8 bands, 574 irreducible k-points): 7 s on 4 vCPUs (Intel Xeon).", "Together these used 14 vCPU-minutes."]}}